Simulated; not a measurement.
{"formula": "V3Mo2", "space_group": "R-3m", "property": "relaxed structure and formation energy", "method": {"name": "r²SCAN", "program": "dft", "known_error": "On alloys and other crystals with few anions or none in our tests, it missed measured formation enthalpies by 0.05 eV per atom and volumes by 1.5% on average. Its competing phases and elements may have used any of our builds. Put on one zero, their energies agreed within 0.13 meV per atom in nine of ten, but about one magnetic run in fifty ended in another state."}, "notes": ["A learned potential took the relaxation's first steps, and DFT finished it. No distortion of lower symmetry was looked for, except any that an order of spins or orbitals brings, so the crystal may be unstable against one.", "The hull is built from a list of measured and predicted phases of these elements, in the same method. Most of those were relaxed by a learned potential and then loosely by DFT, which in a few left the potential's cell as it was.", "In our tests the cohesive energies of 22 transition metals missed by 0.4 eV per atom on average, and a compound carries its elements' errors in proportion.", "The states at the Fermi level are averaged over about 0.1 eV.", "A label such as V1 counts that element's sites, in the structure's order.", "The formation energy is relative to bcc V and bcc Mo.", "Our list of phases has no other structure of this formula, so none was compared."], "values": {"formation_energy_eV_per_atom": -0.121, "energy_above_hull_meV_per_atom": 0, "cohesive_energy_eV_per_atom": 5.18, "band_gap_eV": 0.0, "states_at_fermi_level_per_eV_per_atom": 0.81, "unenhanced_sommerfeld_coefficient_mJ_per_K2_per_mol_of_atoms": 1.91, "density_g_per_cm3": 8.11, "volume_Å3_per_atom": 14.12, "magnetic_order": "none", "dimensions_of_bonding": 3, "is_polar": false, "nearest_neighbours_Å": {"V–Mo": 2.59}, "neighbours": {"V1": "6 Mo at 2.62 Å and 8 V (2 at 2.75 and 6 at 3.02 Å)", "V2": "7 Mo (3 at 2.59, 1 at 2.70 and 3 at 3.05 Å) and 7 V (3 at 2.64, 1 at 2.75 and 3 at 3.02 Å)", "Mo": "10 V (7 at 2.59 to 2.70 and 3 at 3.05 Å) and 4 Mo (1 at 2.66 and 3 at 3.08 Å)"}, "lowest_mixture_of_other_formulas": [{"formula": "V4Mo3", "space_group": "R-3m", "share_of_atoms": 0.921, "formation_energy_eV_per_atom": -0.121, "structure_is_from": "Alexandria"}, {"formula": "V14Mo", "space_group": "P-1", "share_of_atoms": 0.079, "formation_energy_eV_per_atom": -0.04, "structure_is_from": "our own calculations"}], "energy_above_that_mixture_meV_per_atom": -6}, "structure": {"cell": {"a": 4.247, "c": 13.559}, "sites": [["V", "3a", 0, 0, 0], ["V", "6c", 0, 0, 0.2028], ["Mo", "6c", 0, 0, 0.402]], "relaxed_in": "r²SCAN", "before_relaxation": {"source": "a guess, made by putting other elements into another crystal's structure, and relaxing or resizing it with learned potentials", "space_group": "R-3m", "cell": {"a": 4.283, "c": 13.363}, "sites": [["V", "3a", 0, 0, 0], ["V", "6c", 0, 0, 0.2021], ["Mo", "6c", 0, 0, 0.4016]]}}, "notes_on_the_results": {"notes": ["The relaxed crystal is itself among the listed phases, one built by analogy with a form of Ta₃Mo₂.", "No lower state came from starting with parallel or opposed spins."]}, "run_times": {"relaxation_and_ground_state": ["The learned potential PET-OMat, first guess at the structure, which DFT may not use (5 atoms): 7 s on 4 vCPUs (AMD EPYC).", "r²SCAN single point, 11 runs: from 6 s (5 atoms, 675 k-points, light settings) to 23 s (10 atoms, 392 k-points, spin-polarised, light settings) on 4 vCPUs (AMD EPYC), summing to 2.3 min.", "r²SCAN single point, 2 runs (10 atoms, 392 k-points, spin-polarised, light settings): 18 s each on 16 vCPUs (AMD EPYC).", "r²SCAN relaxation (5 atoms, 675 k-points, 8 steps): 16 s on 4 vCPUs (AMD EPYC).", "r²SCAN relaxation (5 atoms, 1,600 k-points, 5 steps): 9 s on 16 vCPUs (AMD EPYC).", "r²SCAN single point with band energies (5 atoms, 675 k-points, bands at 317 k-points): 11 s on 4 vCPUs (AMD EPYC).", "Together these used 23 vCPU-minutes."]}}